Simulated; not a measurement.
{"formula": "YFe3Si2", "space_group": "P6_3/mmc", "property": "orbital make-up of the electronic states", "method": {"name": "r²SCAN, with Löwdin's projections of the states", "program": "our DFT code", "known_error": "In our tests on 61 crystals, our DFT code and VASP agreed within 0.05 eV on a centre and 1 point on a share nine times in ten, but another choice of orbitals often changes a share by 10 to 60% of itself, and typically moves a centre by 0.1 eV, or by 0.3 for an early metal's d and 0.7 for a metal's p."}, "notes": ["Our DFT code projects the states on free atoms' orbitals, made orthogonal by Löwdin's method, and our own script averages over energy, so counts and shares are approximate.", "A shell's centre is the mean energy of the middle 80% of its filled states, over all its element's atoms, and its marks are the means around their 10% and 90% points. Its count includes its share of the bonds, so a formally empty shell has one too.", "Energies are from the Fermi level, and states are counted down to −12 eV, or −17 for Y 4d and Si 3p. A shell may have gaps between its marks, so its centre is a mean and needn't be a level. Weight in a distant band can pull a mark far out, and the centre too.", "Densities of states are of both spins, and are converged to about 5%, except beside narrow peaks and in dips. Those at the Fermi level are averaged over about 0.1 eV, so beside a steep edge they take in its tail.", "The rest of the states lies in shells that aren't named, such as most elements' outer s, or in no orbital, as between the atoms. Most metals' empty p shells aren't projected on, so their neighbours' counts and shares take in part of that weight.", "The d shell of Y is wide enough to take in part of the neighbours' states, so its weight in the filled states and at the Fermi level can be too high.", "The remaining notes are on the crystal's structure and ground state.", "r²SCAN can give a metal moments that are too large, or that the real one lacks, and can choose the wrong order."], "values": {"filled_shells": {"Y 4d": {"electrons_per_atom": 2.2, "centre_eV": -2.35, "lower_mark_eV": -6.9, "upper_mark_eV": -0.5}, "Fe 3d": {"electrons_per_atom": 6.9, "centre_eV": -2.55, "lower_mark_eV": -4.8, "upper_mark_eV": -0.8}, "Si 3p": {"electrons_per_atom": 3.2, "centre_eV": -3.6, "lower_mark_eV": -5.8, "upper_mark_eV": -1.4}}, "states_at_the_fermi_level_per_eV_per_atom": 0.45, "mean_states_per_eV_per_atom_in_ranges_from_the_fermi_level": {"−1.5 to 0 eV": 0.71, "−0.3 to 0 eV": 0.52, "0 to 0.3 eV": 0.56, "0 to 1.5 eV": 0.59}, "shares_at_the_fermi_level_percent": {"Fe 3d": 59, "Y 4d": 17, "Si 3p": 15, "the rest": 9}, "states_at_the_fermi_level_per_eV_per_atom_of_its_element": {"Y 4d": 0.47, "Fe 3d": 0.53, "Si 3p": 0.2}}, "structure": {"cell": {"a": 3.954, "c": 13.267}, "sites": [["Y", "2b", 0, 0, 0.25], ["Fe", "2a", 0, 0, 0], ["Fe", "4f", "1/3", "2/3", 0.0703], ["Si", "4f", "1/3", "2/3", 0.6059]], "relaxed_in": "r²SCAN", "starting_structure": "a calculated one from the Alexandria database"}, "ground_state": {"method": "r²SCAN", "program": "our DFT code", "energy_above_hull_meV_per_atom": 0, "magnetic_order": "ferromagnetic"}, "notes_on_the_results": {"notes": ["Within 1.5 eV of the Fermi level the density of states, per eV and atom and averaged over about 0.1 eV, is highest (0.96) at the upper end of that range. Within 1.5 eV of the Fermi level it is lowest (0.23) at +0.85 eV."]}, "run_times": {"this_property": ["Our DFT code, r²SCAN single point with density of states (12 atoms, 300 k-points, 1,805-point k-mesh for the density of states, spin-polarised): 29 s on 16 vCPUs (AMD EPYC)."]}}